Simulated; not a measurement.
{"property": "how strain changes a point defect's energies", "host": "rock-salt ZrN", "formula": "ZrN", "defect": "Mn on a site of Zr", "symbol": "Mn_Zr", "method": "Plane-wave PAW DFT, in a supercell of 128 sites with 6×6×6 k-points, Methfessel–Paxton smearing of 0.2 eV and the defect's own symmetry, at 0 K and without vibrations, dispersion or spin–orbit coupling. It started on that site and was rattled and relaxed, and no other site was searched. PBEsol relaxed the atoms to 0.005 eV/Å without strain, and to 0.01 at each strain of the series. r²SCAN and RPBE each moved the atoms again, without strain. Each method has its own lattice and elastic constants, and its cutoff's middle is 510 eV in PBEsol, 570 eV in r²SCAN and 510 eV in RPBE. Each relaxed cell was searched for lower electronic states of that symmetry. A strained one starts from the unstrained structure and magnetic order, so another form may come lower under strain. Dipoles come from the stress less the perfect supercell's, averaged over the defect's own symmetry.", "known_error": "On about 4×4×4 k-points the main method (PBEsol, or RPBE in Fe, Co and Ni) missed 63 measured volumes of solutes and vacancies in elemental metals by just over 25% of their mean size on average, with every clear sign right, which narrowly fails a mark that was set beforehand. It was worst in iron and for both vacancies that were checked, whose contractions came out about twice the measured ones. No compound was checked. The series' departures from straight lines depend on the k-mesh, and are unsure.", "definitions": "Strain and stress are positive in tension. The conventional cell's a lies along x and its b in the plane of x and y, and tensors are listed as xx, yy, zz, yz, xz and xy. The elastic dipole is minus the formation energy's slope in the strain, with the atoms' chemical potentials fixed. The relaxation volume is that energy's slope in the pressure, where 1 Å³ is 6.24 meV/GPa. It's the crystal's change of volume at a fixed number of sites. An atom's listed neighbours are only its nearest, and may leave out bonds that are over about a tenth longer. Under biaxial strain the crystal is a film on the named plane with a free face, and under uniaxial stress a bar along the named direction with free sides, both by linear elasticity.", "notes": [], "host_crystal": {"space_group": "Fm-3m", "a_b_c_Å": {"PBEsol": [4.552, 4.552, 4.552], "r²SCAN": [4.586, 4.586, 4.586], "RPBE": [4.619, 4.619, 4.619]}, "volume_per_atom_Å3": {"PBEsol": 11.79, "r²SCAN": 12.06, "RPBE": 12.32}, "bulk_modulus_GPa": {"PBEsol": 269, "r²SCAN": 262, "RPBE": 237}, "elastic_constants_in_PBEsol_GPa": {"C11": 582, "C12": 112, "C44": 124}}, "structure_in_PBEsol": {"point_group_within_0.04_Å": "m-3m", "in_words": "One Mn has 6 N at 2.29 Å, and lies on a site of Zr, which in the perfect crystal has 6 neighbours at a mean 2.28 Å. The largest moments, in μB, are 3.80 on Mn.", "nearest_atoms_Å": ["Mn 0.00 0.00 0.00", "N 2.29 0.00 0.00", "N 0.00 0.00 -2.29", "N 0.00 0.00 2.29", "N 0.00 -2.29 0.00", "N 0.00 2.29 0.00", "N -2.29 0.00 0.00"]}, "change_in_the_cell's_moment_μB": {"PBEsol": 4.0, "r²SCAN": 4.4, "RPBE": 4.1}, "guest's_moment_μB": {"PBEsol": 3.8, "r²SCAN": 4.2, "RPBE": 4.0}, "Bader_charges_and_volumes_in_PBEsol": "Mn +1.12 e and 10.1 Å³; the perfect host's N -1.87 e and 12.0 Å³; the perfect host's Zr +1.87 e and 11.6 Å³", "elastic_dipole_eV": {"PBEsol": [-4.0, -4.0, -4.0, 0.0, 0.0, 0.0], "r²SCAN": [-3.1, -3.1, -3.1, 0.0, 0.0, 0.0], "RPBE": [-2.8, -2.8, -2.8, 0.0, 0.0, 0.0]}, "relaxation_volume_Å3": {"PBEsol": -2.4, "r²SCAN": -1.9, "RPBE": -1.9}, "slopes_of_the_formation_energy": {"meV_per_%_of_biaxial_strain": {"(0 0 1)": {"PBEsol": 64, "r²SCAN": 49, "RPBE": 44}}, "meV_per_%_of_strain_under_uniaxial_stress": {"[1 0 0]": {"PBEsol": 27, "r²SCAN": 20, "RPBE": 18}}}, "agreement_of_the_methods": "Each of the defect's volumes and slopes has 3 methods. Of the 3 that aren't close to zero, they agree on every sign, and their range is a median 32% of the largest size.", "series_in_PBEsol": {"hydrostatic_pressure": {"volume_change_%": [-1.5, 0.0, 1.5], "pressure_GPa": [4.17, 0.0, -3.89], "defect": {"change_in_formation_energy_meV": [-63, 0, 56], "mean_distance_from_Mn_to_its_6_nearest_N_Å": [2.273, 2.287, 2.302]}}, "biaxial_strain_on_(0 0 1)": {"strain_%": [-2.0, -1.0, 0.0, 1.0, 2.0], "stress_GPa": [-14.84, -6.95, 0.0, 6.1, 11.43], "volume_change_per_unit_strain": 1.61, "defect": {"change_in_formation_energy_meV": [-191, -80, 0, 49, 70], "mean_distance_from_Mn_to_its_6_nearest_N_Å": [2.256, 2.271, 2.287, 2.304, 2.321]}}, "uniaxial_stress_along_[1 0 0]": {"strain_%": [-1.0, 0.0, 1.0], "stress_GPa": [-5.77, 0.0, 5.15], "volume_change_per_unit_strain": 0.68, "defect": {"change_in_formation_energy_meV": [-36, 0, 19], "mean_distance_from_Mn_to_its_6_nearest_N_Å": [2.281, 2.287, 2.295]}}}, "run_times": ["PBEsol relaxation, in the DFT code (128 atoms): 292 s on 32 vCPUs (Intel Xeon).", "PBEsol relaxation and search for lower states of the perfect supercell, in the DFT code (128 atoms): 114 s on 32 vCPUs (Intel Xeon).", "PBEsol relaxation and search for lower states, in the DFT code (128 atoms): 558 s on 32 vCPUs (Intel Xeon).", "PBEsol relaxations and searches for lower states under strain of the perfect supercell, in the DFT code, 3 runs (128 atoms): 236 to 870 s each on 32 vCPUs (AMD EPYC, Intel Xeon).", "PBEsol relaxations and searches for lower states under strain, in the DFT code, 3 runs (128 atoms): 756 to 1,999 s each on 32 vCPUs (AMD EPYC, AMD EPYC 9755, Intel Xeon).", "r²SCAN relaxation and search for lower states of the perfect supercell, in the DFT code (128 atoms): 167 s on 32 vCPUs (Intel Xeon).", "r²SCAN relaxation and search for lower states, in the DFT code (128 atoms): 362 s on 32 vCPUs (Intel Xeon).", "RPBE relaxation and search for lower states of the perfect supercell, in the DFT code (128 atoms): 165 s on 32 vCPUs (Intel Xeon).", "RPBE relaxation and search for lower states, in the DFT code (128 atoms): 276 s on 32 vCPUs (AMD EPYC 9755)."]}